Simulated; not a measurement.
{"formula": "Tm(OH)2Cl", "space_group": "Pnma", "property": "band gap", "method": {"name": "HSE06, without phonons or spin–orbit coupling", "program": "our DFT code"}, "notes": ["Real 4f levels can lie within the gap, and absorb light below it.", "The remaining notes are on the crystal's structure and ground state.", "Tm is calculated as trivalent, with its 4f electrons held in the core, so their moment and levels are left out. Its PAW file is pslibrary's, regenerated with an added f projector that was set by agreement with VASP.", "Tm's empty 4f level may really lie below the conduction band, and narrow the gap."], "structure": {"cell": {"a": 12.533, "b": 3.511, "c": 6.114}, "sites": [["Tm", "4c", 0.054, 0.25, 0.2495], ["O", "4c", 0.0464, 0.25, 0.6309], ["O", "4c", 0.4197, 0.25, 0.5006], ["H", "4c", 0.1176, 0.25, 0.6928], ["H", "4c", 0.3463, 0.25, 0.4506], ["Cl", "4c", 0.2866, 0.25, 0.8913]], "relaxed_in": "r²SCAN+rVV10", "starting_structure": "a measured one from the Crystallography Open Database"}, "values": {"band_gap_eV": 6.31, "gap_type": "direct", "valence_top_at": "Γ", "conduction_bottom_at": "Γ", "least_direct_gap_eV": 6.31}, "ground_state": {"method": "r²SCAN+rVV10", "program": "our DFT code", "energy_above_hull_meV_per_atom": 0, "band_gap_eV": 5.31, "magnetic_order_without_4f_moments": "none"}, "notes_on_the_results": {"on_the_method": {"known_error": "In our tests on 19 crystals other than halides to which it gave over 6 eV, HSE06 missed the measured gap, mostly an edge of absorption, by 0.65 eV on average, and was usually too narrow."}}, "run_times": {"this_property": ["Our DFT code, HSE06 single point with band energies (24 atoms, 30 k-points, bands at 4 k-points): 1.8 min on 16 vCPUs (AMD EPYC)."]}}